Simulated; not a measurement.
{"title": "HF breaking the Si–O back bond of (*O)₃Si(OH), on amorphous SiO₂ with 4.1 OH per nm², at site 3", "sort": "cleavage of a back bond", "process": "chemical etching, by neutral molecules or atoms in a vacuum, with no ions, light or solvent", "equation": "(*O)₃Si(OH) + HF(g) → (*O)₂SiF(OH) + *OH", "notation": "A star marks an atom that is bound to the rest of the solid, a dot a dangling bond, and (g) one molecule or atom in the gas.", "surface": "amorphous SiO₂ with 4.1 OH per nm². The values are those of this slab's site 3 alone, and a glass's other sites can differ widely, even with the same formula.", "molecules": ["HF, hydrogen fluoride"], "series": [{"series": "A molecule breaks one of a surface atom's bonds (the proton's relay: none; the surface: amorphous SiO₂ with 4.1 OH per nm²; the site: 3; the bond: to *O (a back bond); the atom's end groups: (OH); the atom's bonds to the solid: 3)", "what_changes": "the etchant", "here": "HF"}, {"series": "A molecule breaks one of a surface atom's bonds (the etchant: HF; the surface: amorphous SiO₂ with 4.1 OH per nm²; the site: 3; the bond: to *O (a back bond); the atom's end groups: (OH); the atom's bonds to the solid: 3)", "what_changes": "the proton's relay", "here": "none"}, {"series": "A molecule breaks one of a surface atom's bonds (the etchant: HF; the proton's relay: none; the surface: amorphous SiO₂ with 4.1 OH per nm²; the site: 3; the bond: to *O (a back bond); the atom's bonds to the solid: 3)", "what_changes": "the atom's end groups", "here": "(OH)"}, {"series": "A molecule breaks one of a surface atom's bonds (the etchant: HF; the proton's relay: none; the atom's end groups: (OH); the atom's bonds to the solid: 3; the kind of bond: one to the solid)", "what_changes": "the surface and its site, and where an atom has unlike bonds the one that breaks", "here": "amorphous SiO₂ with 4.1 OH per nm²; site 3; (*O)₃Si(OH); bond to *O (a back bond)"}], "method": {"slab": "The slab was cut from a glass that the learned potential PET-MAD-S 1.6 quenched from the melt, and that r²SCAN+rVV10 relaxed to zero stress. Its lower part is held, and the cut bonds there are capped with H or OH. That potential chose which silanols to condense, and annealed the top, and r²SCAN+rVV10 then chose among several forms. For this record DFT relaxed all but the 34 held atoms of the slab's 101 (Si₂₉H₁₂O₆₀), in a periodic cell of 12.05 by 12.04 Å at 91° (1.45 nm²) that is 25 Å high.", "dft": "Plane-wave PAW DFT, with a cutoff of 570 eV (around which the plane waves fade out), the Γ point alone, Gaussian smearing of 0.01 eV and a dipole correction. Each gas is one molecule in a box, at the same cutoff. Structures were converged on r²SCAN+rVV10's own forces, to 0.03 eV/Å unless a doubt says otherwise, by our optimiser, in which a learned potential only chooses the next point. Each energy is then a single point with a search for lower electronic states, magnetic ones included. The values in HSE06-D3(BJ), rev-vdW-DF2, RPBE and ωB97M-V are such single points on r²SCAN+rVV10's structures, and not those methods' own minima or saddles. RPBE has no dispersion term, so can put a state that dispersion binds, as it does a large adsorbed molecule, far too high.", "search": "Paths were searched with the potential PET-MAD (PET-MAD-S 1.6, learned from r²SCAN without spin), with D3(BJ) added. From 3 choices of reacting atoms it relaxed 179 poses with the bonds half made, tried to climb from 26 of them to saddles, and drove the bonds from 16 other starts, and found 39 paths, repeats included. 6 of the lowest paths were then tried in DFT. The record gives one that runs downhill from the gas if there is one, and otherwise the lowest, preferring those without side reactions. Each saddle has a negative curvature in DFT, and was followed down on both sides. A lower path, or another reaction altogether, may exist. Any barrier between the gas and the path's start wasn't searched for in DFT. Beside those counts, a second search from 40 new starts, with another learned potential, offered DFT two further paths. The path that is given came from it. The lowest product was also sought by a second search, from new starts. DFT also relaxed an adsorbed form that an earlier search had met on this surface, for this step or another. That gave the adsorbed complex.", "clusters": "A value “on a cluster” is the slab's in ωB97M-V, plus the named method's less ωB97M-V's on H7FO4Si2, which is cut from each structure around the reacting atoms, with H on its 5 cut bonds. A gas is its own cluster. Those runs are the DFT code's, all-electron and scalar-relativistic, with the functionals in x2c-TZVPPall with added diffuse functions, and with no counterpoise correction. CCSD(T) is on restricted Hartree–Fock orbitals, with a frozen core and frozen natural orbitals, in x2c-TZVPPall, and MP2 adds the step to x2c-QZVPPall with diffuse functions, without extrapolating. Whatever the cluster leaves out, such as most of a molecule's binding by dispersion, stays the hybrid's. As a test of the cut, the change from r²SCAN+rVV10 to ωB97M-V in the barrier differs by 0.01 eV between cluster and slab, or 1% of that value. The lowest product has a cluster of its own, around its reacting atoms and any other changed bonds, which is cut from the surface before the step too. No test of that cut is given.", "zero_point_terms": "They are harmonic, from the vibrations of 9 atoms at and around the reacting bonds, with all the others held.", "warnings": "The optimiser's points go through the program's interface for dynamics, which can warn of a trajectory's energy whenever the search jumps to an unrelated structure. A real change of electronic state at a given structure shows against its single point, and is then listed as a doubt."}, "known_errors": ["Where 17 saddles from the same search were set against experiments, mostly for small molecules on silicon and metals, r²SCAN+rVV10's energy from the gas was off by 0.38 eV on average (70% of their mean size), and too low in 16. Against seven measured activation energies of eliminations from silanes, halodisilanes and germanes in the gas, r²SCAN+rVV10 with zero-point terms was off by 0.18 eV on average (8%), and missed our mark on the changes between like reactions (0.28 eV off, or about 100% of their mean size). On those molecules ωB97M-V (7%) and CCSD(T) (5%) met our marks. The highest step of one atom's removal didn't predict the measured activation energies of eight whole etches of Si and SiO₂, and missed our mark. Three of those, all by halogens or their atoms, had a stage for which no path to a stable product was found, and the other five were off by 0.8 eV on average (about 80%).", "In a random 44 steps with a whole barrier, a harder search from another seed moved that by a mean 0.04 eV (3%), and lowered no highest saddle by over 0.05 eV, but in two it found only a barrier 0.3 or 0.5 eV (5 or 48%) higher. Of eight with a partial or stray path, it lowered one by 1.05 eV (75% of those barriers' mean). Of 11 with no barrier, it gave a saddle in one. ", "Energies are electronic ones, extrapolated to no smearing, with no zero-point, thermal or entropy terms and no spin–orbit coupling. They hold for this slab and coverage, and the slab's size wasn't varied for this case."], "doubts": ["This is one patch of 1.5 nm² of one glass, whose sites differ from each other and from other patches'. It has strained small rings, and hollows about 5 Å deep.", "Some of these results are doubtful; see the notes after them."], "reacting_bonds": {"mechanism_searched": "The reacting Si atom gains F, and the O atom from which it parts gains H.", "site_and_mechanism": "directly", "bonds_to_form": ["Si79–F102", "O68–H103"], "bonds_to_break": ["F102–H103", "Si79–O68"]}, "outcome": "One saddle was found on the path.", "values": [{"quantity": "barrier", "definition": "The energy of the saddle less that of the adsorbed complex. The path itself starts 0.55 eV above the latter, and no barrier between those two was calculated.", "eV": {"r²SCAN+rVV10": 1.41, "CCSD(T) on a cluster": 1.58, "HSE06-D3(BJ)": 1.55, "rev-vdW-DF2": 1.41, "RPBE": 1.57, "ωB97M-V": 1.46}, "agreement": "The slab's 4 methods with dispersion span 0.14 eV, or 10% of r²SCAN+rVV10's value.", "zero_point_term_to_add_eV": {"r²SCAN+rVV10": -0.06}}, {"quantity": "saddle's energy from the gas", "definition": "The energy of the saddle less that of the reactants apart. It's negative where the saddle lies below the gas's level.", "eV": {"r²SCAN+rVV10": 0.65, "CCSD(T) on a cluster": 0.93, "HSE06-D3(BJ)": 0.83, "rev-vdW-DF2": 0.7, "RPBE": 1.13, "ωB97M-V": 0.8}, "agreement": "The slab's 4 methods with dispersion agree on the sign, and span 0.18 eV, or 28% of r²SCAN+rVV10's value. RPBE, without dispersion, has the same sign as r²SCAN+rVV10.", "zero_point_term_to_add_eV": {"r²SCAN+rVV10": 0.03}}, {"quantity": "reverse barrier", "definition": "The energy of the saddle less that of the path's end.", "eV": {"r²SCAN+rVV10": 1.81, "CCSD(T) on a cluster": 1.98, "HSE06-D3(BJ)": 1.91, "rev-vdW-DF2": 1.76, "RPBE": 2.16, "ωB97M-V": 1.87}, "agreement": "The slab's 4 methods with dispersion span 0.15 eV, or 8% of r²SCAN+rVV10's value.", "zero_point_term_to_add_eV": {"r²SCAN+rVV10": -0.03}}, {"quantity": "adsorption energy", "definition": "The energy of the adsorbed complex less that of the reactants apart. It's negative where the gas binds, before it reacts. Only places near the reacting sites were searched.", "eV": {"r²SCAN+rVV10": -0.76, "CCSD(T) on a cluster": -0.65, "HSE06-D3(BJ)": -0.72, "rev-vdW-DF2": -0.72, "RPBE": -0.44, "ωB97M-V": -0.66}, "agreement": "The slab's 4 methods with dispersion agree on the sign, and span 0.10 eV, or 13% of r²SCAN+rVV10's value. RPBE, without dispersion, has the same sign as r²SCAN+rVV10.", "zero_point_term_to_add_eV": {"r²SCAN+rVV10": 0.09}}, {"quantity": "reaction energy", "definition": "The energy of the path's end less that of the reactants apart. It's negative where the step releases energy. The product is the minimum in which this path ends, and may not be the lowest.", "eV": {"r²SCAN+rVV10": -1.16, "CCSD(T) on a cluster": -1.05, "HSE06-D3(BJ)": -1.08, "rev-vdW-DF2": -1.06, "RPBE": -1.03, "ωB97M-V": -1.08}, "agreement": "The slab's 4 methods with dispersion agree on the sign, and span 0.10 eV, or 9% of r²SCAN+rVV10's value. RPBE, without dispersion, has the same sign as r²SCAN+rVV10.", "zero_point_term_to_add_eV": {"r²SCAN+rVV10": 0.06}}, {"quantity": "reaction energy to the lowest product found", "definition": "The same equation's energy, to the lowest product of a separate search over sites and conformers, which a learned potential proposed and DFT relaxed. No path to that product was calculated. This case's series take this value. Its route or site: directly. In it O68 is bonded to H103 and Si62; Si79 is bonded to F102, O100, O70 and O80; F102 is bonded to Si79; H103 is bonded to O68.", "eV": {"r²SCAN+rVV10": -1.66, "CCSD(T) on a cluster": -1.58, "HSE06-D3(BJ)": -1.54, "rev-vdW-DF2": -1.53, "RPBE": -1.25, "ωB97M-V": -1.61}, "agreement": "The slab's 4 methods with dispersion agree on the sign, and span 0.13 eV, or 8% of r²SCAN+rVV10's value. RPBE, without dispersion, has the same sign as r²SCAN+rVV10."}], "rate_constants": {"about": "log₁₀ of rates in s⁻¹ over one saddle at one site, by harmonic transition-state theory. Each takes its method's energies, and r²SCAN+rVV10's quantum vibrations of the atoms that the zero-point terms cover, with those under 50 cm⁻¹ raised to that. The spread is that of the methods with dispersion. It isn't the whole error, since tunnelling, other paths, anharmonic motion and the other atoms' entropy are left out. None is given where a barrier is too low for the theory, or from a molecule that the method binds by under 3kT. They haven't been checked against measurements, and aren't rates of growth or etching.", "tables": [{"of": "From the gas over the saddle. It's for a free site and an ideal gas at 1 Torr, and holds while adsorbed molecules mostly desorb again. None is given where they would mostly fill the site.", "rates": [{"celsius": 250, "log10_per_second": {"r²SCAN+rVV10": -3.7, "CCSD(T) on a cluster": -6.4, "HSE06-D3(BJ)": -5.4, "rev-vdW-DF2": -4.1, "RPBE": -8.3, "ωB97M-V": -5.1}, "spread_in_decades": 2.7}, {"celsius": 600, "log10_per_second": {"r²SCAN+rVV10": -1.1, "CCSD(T) on a cluster": -2.7, "HSE06-D3(BJ)": -2.1, "rev-vdW-DF2": -1.3, "RPBE": -3.8, "ωB97M-V": -1.9}, "spread_in_decades": 1.6}]}, {"of": "From the adsorbed complex over the saddle. The molecule can desorb instead, so this doesn't rank gases by how readily they react.", "rates": [{"celsius": 25, "log10_per_second": {"r²SCAN+rVV10": -10.4, "CCSD(T) on a cluster": -13.3, "HSE06-D3(BJ)": -12.8, "rev-vdW-DF2": -10.5, "RPBE": -13.2, "ωB97M-V": -11.3}, "spread_in_decades": 2.9}, {"celsius": 250, "log10_per_second": {"r²SCAN+rVV10": -0.5, "CCSD(T) on a cluster": -2.2, "HSE06-D3(BJ)": -1.9, "rev-vdW-DF2": -0.6, "RPBE": -2.1, "ωB97M-V": -1.0}, "spread_in_decades": 1.7}, {"celsius": 600, "log10_per_second": {"r²SCAN+rVV10": 4.8, "CCSD(T) on a cluster": 3.8, "HSE06-D3(BJ)": 4.0, "rev-vdW-DF2": 4.7, "RPBE": 3.8, "ωB97M-V": 4.5}, "spread_in_decades": 1.0}]}, {"of": "Backwards from the path's end over the saddle.", "rates": [{"celsius": 25, "log10_per_second": {"r²SCAN+rVV10": -18.2, "CCSD(T) on a cluster": -21.0, "HSE06-D3(BJ)": -19.8, "rev-vdW-DF2": -17.3, "RPBE": -24.1, "ωB97M-V": -19.3}, "spread_in_decades": 3.7}, {"celsius": 250, "log10_per_second": {"r²SCAN+rVV10": -5.5, "CCSD(T) on a cluster": -7.1, "HSE06-D3(BJ)": -6.4, "rev-vdW-DF2": -4.9, "RPBE": -8.8, "ωB97M-V": -6.1}, "spread_in_decades": 2.2}, {"celsius": 600, "log10_per_second": {"r²SCAN+rVV10": 1.3, "CCSD(T) on a cluster": 0.3, "HSE06-D3(BJ)": 0.7, "rev-vdW-DF2": 1.6, "RPBE": -0.7, "ωB97M-V": 0.9}, "spread_in_decades": 1.3}]}]}, "notes": ["The search met a form of the surface 0.02 eV below the one that it began from, and energies count from the lower. A state that doesn't share that form may be too high by about as much."], "states": {"about": "All of these are r²SCAN+rVV10's, unless a key names another method. An atom's number is its place in the cell, and a bonded neighbour is any atom within about 1.3 times the sum of the covalent radii, which at a saddle can be a mere contact. Energies count from the surface before the step, with any arriving gas far away. An imaginary wavenumber is from DFT's curvature along a direction that the optimiser's model gave, so its size is a lower limit. Stiff vibrations are the harmonic ones above 1300 cm⁻¹, of the atoms around the reacting bonds alone. A slab's gap and edges are those of the whole thin slab at its k-points, surface states and underside included, so they aren't the material's own. Where a molecule has no bound empty level, its LUMO is a state of its box. The dipole is the whole cell's, and is positive where its positive end is on top.", "in_order": [{"state": "the surface before the step", "is": "a minimum", "lengths_Å": {"Si79–O68": 1.65}, "stiff_vibrations_per_cm": [3642], "bonded_neighbours_Å": {"O68": "Si62 1.62, Si79 1.65", "Si79": "O100 1.61, O70 1.61, O80 1.64, O68 1.65"}, "bader_charges_e": {"O68": -1.68, "Si79": 3.34}, "gap_eV": {"r²SCAN+rVV10": 6.2, "HSE06-D3(BJ)": 7.32}, "band_edges_from_the_vacuum_eV": {"r²SCAN+rVV10": {"highest_filled": -7.93, "lowest_empty": -1.73}, "HSE06-D3(BJ)": {"highest_filled": -8.87, "lowest_empty": -1.55}}, "dipole_e_Å": -0.34, "angles_deg": {"Si79–O68–Si62": 129}}, {"state": "the arriving gas", "is": "a molecule of HF", "lengths_Å": {"F102–H103": 0.92}, "stiff_vibrations_per_cm": [4095], "bonded_neighbours_Å": {"F102": "H103 0.92", "H103": "F102 0.92"}, "bader_charges_e": {"F102": -0.72, "H103": 0.72}, "homo_lumo_gap_eV": {"r²SCAN+rVV10": 9.73, "HSE06-D3(BJ)": 10.74}}, {"state": "the adsorbed complex", "is": "a minimum off the path, the lowest that was found with the gas whole, which may lie at another site", "energy_eV": -0.76, "lengths_Å": {"F102–H103": 0.97, "H103–O100": 1.55, "F102–H93": 1.74}, "stiff_vibrations_per_cm": [3136, 3414], "bonded_neighbours_Å": {"H93": "O92 0.97", "O100": "H101 0.98, Si79 1.64", "F102": "H103 0.97", "H103": "F102 0.97"}, "bader_charges_e": {"H93": 0.66, "O100": -1.47, "F102": -0.78, "H103": 0.74, "sum over the atoms from the gas": -0.04}, "gap_eV": {"r²SCAN+rVV10": 6.37, "HSE06-D3(BJ)": 7.52}, "dipole_e_Å": -0.45}, {"state": "the path's start", "is": "a minimum", "energy_eV": -0.2, "lengths_Å": {"Si79–F102": 2.83, "O68–H103": 1.74, "F102–H103": 0.95, "Si79–O68": 1.69}}, {"state": "the saddle", "is": "a saddle", "energy_eV": 0.65, "lengths_Å": {"Si79–F102": 2.01, "O68–H103": 1.07, "F102–H103": 1.35, "Si79–O68": 1.84}, "angles_deg": {"H103–F102–Si79": 73, "O68–Si79–F102": 70, "F102–H103–O68": 131, "Si79–O68–H103": 86}, "imaginary_wavenumber_per_cm": 394, "stiff_vibrations_per_cm": [2313, 3859], "bonded_neighbours_Å": {"O68": "H103 1.07, Si62 1.68, Si79 1.84", "Si79": "O70 1.61, O100 1.62, O80 1.66, O68 1.84, F102 2.01", "F102": "Si79 2.01", "H103": "O68 1.07"}, "bader_charges_e": {"O68": -1.58, "Si79": 3.33, "F102": -0.82, "H103": 0.68, "sum over the atoms from the gas": -0.14}, "gap_eV": {"r²SCAN+rVV10": 6.22, "HSE06-D3(BJ)": 7.36}, "dipole_e_Å": -0.61}, {"state": "the path's end", "is": "a minimum", "energy_eV": -1.16, "lengths_Å": {"Si79–F102": 1.58, "O68–H103": 0.96, "F102–H103": 4.43, "Si79–O68": 3.86}, "stiff_vibrations_per_cm": [3850, 3901], "bonded_neighbours_Å": {"O68": "H103 0.96, Si62 1.61", "Si79": "F102 1.58, O100 1.61, O80 1.62, O70 1.62", "F102": "Si79 1.58", "H103": "O68 0.96"}, "bader_charges_e": {"O68": -1.44, "Si79": 3.36, "F102": -0.87, "H103": 0.62, "sum over the atoms from the gas": -0.25}, "gap_eV": {"r²SCAN+rVV10": 6.36, "HSE06-D3(BJ)": 7.49}, "dipole_e_Å": -0.44}]}, "structures": {"about": "Positions in Å of the reacting groups and the atoms that hold them, with the vacuum along +z. The minima and saddles are r²SCAN+rVV10's. The slab is periodic in its plane, so two bonded atoms may be printed a cell apart.", "the path's start": "Si62 13.24 6.12 12.82; O68 11.73 6.13 13.47; O70 9.73 7.12 14.87; Si79 11.26 6.66 15.00; O80 12.19 7.92 15.44; O100 11.51 5.51 16.10; F102 10.04 4.27 14.08; H103 10.61 4.79 13.53", "the saddle": "Si62 13.30 6.10 12.75; O68 11.72 6.11 13.32; O70 9.66 7.09 15.00; Si79 11.13 6.44 15.03; O80 12.07 7.78 15.32; O100 11.71 5.50 16.21; F102 10.29 4.76 14.31; H103 11.07 5.26 13.33", "the path's end": "Si62 12.96 6.07 12.64; O68 11.35 5.97 12.59; O70 9.81 7.11 15.04; Si79 10.91 7.17 16.23; O80 12.10 8.20 15.86; O100 10.31 7.66 17.64; F102 11.50 5.71 16.37; H103 10.94 5.34 11.99"}, "notes_on_the_results": {"doubts": ["The path's start lies 0.55 eV above the adsorbed complex. No path up to it was converged, so a higher saddle may lie there."]}, "run_times": ["search for the lowest product with the learned potential PET-MAD and D3(BJ) (103 atoms): 483 s on 16 vCPUs (Intel Xeon).", "search for the step's paths with the learned potential PET-MAD and D3(BJ) (103 atoms): 3,206 s on 16 vCPUs (AMD EPYC).", "starts for a second search with the learned potential PET-MAD and D3(BJ) (103 atoms): 432 s on 8 vCPUs (AMD EPYC).", "searches for saddles and their ends with a learned potential, and not DFT (103 atoms): 211 s on one shared H100.", "single points on a second search's paths with the learned potential PET-MAD and D3(BJ) (103 atoms): 210 s on 4 vCPUs (AMD EPYC).", "r²SCAN+rVV10 relaxation, with the learned potential PET-MAD choosing the steps, 11 runs (101 to 103 atoms): 31 to 363 s each on 16 vCPUs (AMD EPYC, AMD EPYC 9755, AMD EPYC 9R45, Intel Xeon).", "r²SCAN+rVV10 single point, with a search for lower electronic states, 14 runs (101 to 103 atoms): 52 to 136 s each on 16 vCPUs (AMD EPYC, AMD EPYC 9755, Intel Xeon).", "r²SCAN+rVV10 relaxation of a molecule in the DFT code, with the learned potential PET-MAD choosing the steps (2 atoms): 11 s on 8 vCPUs (AMD EPYC).", "r²SCAN+rVV10 single point of a molecule in the DFT code, with a search for lower electronic states (2 atoms): 17 s on 8 vCPUs (AMD EPYC).", "r²SCAN+rVV10 search for saddles and their ends in the DFT code, with the learned potential PET-MAD choosing the steps (103 atoms): 907 s on 16 vCPUs (Intel Xeon).", "first guesses at the step's saddles with the learned potential PET-MAD and D3(BJ) (103 atoms): 535 s on 16 vCPUs (AMD EPYC).", "relaxations with a learned potential, and not DFT (103 atoms): 41 s on one shared H100.", "checks of the proposed structures with the learned potential PET-MAD and D3(BJ) (103 atoms): 33 s on 8 vCPUs (Intel Xeon).", "rev-vdW-DF2 single point, with a search for lower electronic states, 2 runs (101 to 103 atoms): 38 to 106 s each on 16 vCPUs (Intel Xeon, Intel Xeon 6975P-C).", "RPBE single point, with a search for lower electronic states, 2 runs (101 to 103 atoms): 26 to 39 s each on 16 vCPUs (AMD EPYC, AMD EPYC 9755).", "HSE06-D3(BJ) single point, with a search for lower electronic states (103 atoms): 326 s on 16 vCPUs (AMD EPYC).", "ωB97M-V single point, with a search for lower electronic states (103 atoms): 403 s on 16 vCPUs (AMD EPYC).", "rev-vdW-DF2 single point of a molecule in the DFT code, with a search for lower electronic states (2 atoms): 9 s on 8 vCPUs (AMD EPYC).", "RPBE single point of a molecule in the DFT code, with a search for lower electronic states (2 atoms): 6 s on 8 vCPUs (AMD EPYC).", "HSE06-D3(BJ) single point of a molecule in the DFT code, with a search for lower electronic states (2 atoms): 12 s on 8 vCPUs (AMD EPYC).", "ωB97M-V single point of a molecule in the DFT code, with a search for lower electronic states (2 atoms): 30 s on 8 vCPUs (AMD EPYC).", "HSE06-D3(BJ) single point, with a search for lower electronic states (101 atoms): 12 s on one H100.", "ωB97M-V single point, with a search for lower electronic states (101 atoms): 25 s on one H100.", "rev-vdW-DF2 single points on 3 structures in the DFT code, with a search for lower electronic states (103 atoms): 167 s on 16 vCPUs (AMD EPYC 9755).", "RPBE single points on 3 structures in the DFT code, with a search for lower electronic states (103 atoms): 115 s on 16 vCPUs (AMD EPYC 9755).", "HSE06-D3(BJ) single points on 3 structures in the DFT code, with a search for lower electronic states (103 atoms): 46 s on one H100.", "ωB97M-V single points on 3 structures in the DFT code, with a search for lower electronic states (103 atoms): 67 s on one H100.", "r²SCAN+rVV10 force constants by finite differences in the DFT code, 4 runs (101 to 103 atoms): 691 to 1,086 s each on 16 vCPUs (AMD EPYC 9755, Intel Xeon, Intel Xeon Platinum 8488C).", "r²SCAN+rVV10 force constants by finite differences in the DFT code (2 atoms): 25 s on 8 vCPUs (AMD EPYC).", "single points of a molecule or a capped cluster in HSE06-D3(BJ), ωB97M-V, r²SCAN+rVV10, in a triple-zeta basis, in the DFT code, 6 runs (2 to 14 atoms): 3 to 16 s each on 8 vCPUs (AMD EPYC, AMD EPYC 9755, Intel Xeon).", "CCSD(T) of a molecule or a capped cluster in a triple-zeta basis, with MP2 in a quadruple-zeta one, in the DFT code, 5 runs (12 to 14 atoms): 24 to 43 s each on 16 vCPUs (AMD EPYC, AMD EPYC 9755).", "CCSD(T) of a molecule or a capped cluster in a triple-zeta basis, with MP2 in a quadruple-zeta one, in the DFT code (2 atoms): 4 s on 8 vCPUs (AMD EPYC)."]}